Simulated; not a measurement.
{"material": "amorphous Si₇₀B₃₀ oxynitride with 9% N", "family": "silicate glasses and oxynitrides", "design": {"base": "Si", "second": "B", "second_percent": 30, "third": null, "third_percent": 0, "fourth": null, "fourth_percent": 0, "nitrogen": 9}, "nominal_atomic_percent": {"B": 10.83, "N": 5.75, "O": 58.15, "Si": 25.27}, "method": "One cell of this glass, which learned potentials quenched from the melt and DFT then relaxed. One cell's values scatter about the glass's. Springs kept the hot anions from pairing. So fast a quench leaves more disorder than a real glass has, and the composition may really crystallise or unmix. VASP then calculated the cells in r²SCAN+rVV10 at one k-point, without spin. A cell counts as relaxed if no force is over 0.15 eV/Å. A learned potential proposes how the ions follow a strain or a field, and directions in which it slides are pinned. That can leave one cell's modulus a fifth too high. The moduli are Voigt's averages, an upper bound. Neighbours are counted within 1.32 times the cation's usual distance to its three nearest anions, and their means are over the cations. The mean bond length averages each kind of bond's median. The formation energy is from the elements' crystals and molecules, whose runs had their own cutoff and k-meshes, with no correction. The electrons' responses are plain r²SCAN's. The spectrum is of independent electrons on a finer mesh, with the empty bands raised by HSE06's shift. Tauc's line is fitted where α is 30,000 to 200,000 per cm, and no gap is given where it ends well below the cells' lowest transitions. The index is at 633 nm, from ε∞ in a finite field, with that spectrum's dispersion.", "check_against_measurements": {"summary": "Against measurements on dense films and bulk glasses of oxides and oxynitrides, this method's mean error, and its root-mean-square error in a change, were: density 1% low and 5% (45 cases); Young's modulus 18% low and 21% (29 cases); index 1% high and 3% (34 cases); dielectric constant κ 3% low and 37% (76 cases); Tauc gap 13% low and 23% (31 cases, and 1 with no value). Over amorphous materials of all sorts, they were 1% high and 2% for 50 bond lengths, and 1% high and 13% for 53 coordination numbers. No formation energy or thermal conductivity was compared.", "properties": {"density": {"bar": "met", "least_change_taken_as_resolved": "12%"}, "Young's modulus": {"bar": "missed, with an error in a change of 21% (23% among films), against a bar of 11% and 64% for predicting no change", "least_change_taken_as_resolved": "26%"}, "refractive index": {"bar": "missed, with an error in a change of 4.1% among films, against a bar of 3.5% and 19% for predicting no change", "least_change_taken_as_resolved": "7%"}, "dielectric constant κ": {"bar": "missed, with an error in a change of 37% (45% among films), against a bar of 15% and 90% for predicting no change", "least_change_taken_as_resolved": "57%"}, "Tauc gap": {"bar": "missed, with an error in a change of 23%, against a bar of 9% and 39% for predicting no change", "least_change_taken_as_resolved": "26%"}, "mean bond length": {"bar": "missed, with an error in a change of 2.7% among films, against a bar of 2% and 22% for predicting no change", "least_change_taken_as_resolved": "4%"}, "mean coordination number": {"bar": "missed, with an error in a change of 13% (15% among films), against a bar of 10% and 69% for predicting no change", "least_change_taken_as_resolved": "17%"}}}, "atoms_in_the_cell": {"B": 11, "N": 5, "O": 57, "Si": 24}, "density_g_per_cm3": 2.223, "youngs_modulus_gpa": 67.827, "mean_coordination": 3.714, "mean_bond_length_angstrom": 1.565, "formation_energy_ev_per_atom": -2.653, "static_dielectric_constant": 4.173, "refractive_index": 1.516, "tauc_gap_ev": 6.596, "bulk_modulus_gpa": 38.214, "shear_modulus_gpa": 28.163, "electronic_dielectric_constant": 2.269, "hse06_gap_between_levels_at_gamma_ev": 4.315, "failures": [], "structure_from_the_learned_potential": {"cubic_cell_side_angstrom": 11.002, "positions_angstrom": {"B": [[1.865, 6.587, 6.624], [4.398, 5.415, 3.419], [5.203, 1.864, 1.633], [9.754, 9.761, 8.481], [4.1, 0.978, 10.826], [7.479, 7.592, 5.973], [1.129, 10.167, 5.521], [6.708, 9.259, 1.387], [0.666, 2.249, 8.308], [10.483, 0.581, 6.99], [9.929, 5.36, 8.861]], "N": [[1.044, 5.265, 1.256], [0.474, 6.835, 6.214], [3.959, 1.065, 1.26], [7.995, 9.944, 1.251], [2.486, 3.18, 2.594]], "O": [[7.921, 6.2, 2.779], [5.498, 2.963, 0.86], [3.342, 4.35, 0.12], [9.918, 6.96, 1.248], [4.682, 9.373, 6.776], [3.891, 2.028, 10.014], [6.488, 1.749, 5.148], [8.581, 2.749, 6.158], [4.768, 10.885, 10.094], [4.844, 8.325, 9.079], [4.021, 4.489, 4.376], [2.84, 7.519, 6.584], [6.785, 8.473, 5.022], [5.432, 3.998, 9.397], [1.518, 5.166, 4.263], [7.176, 4.073, 4.244], [6.088, 1.505, 2.569], [8.873, 8.045, 6.159], [6.739, 7.627, 7.264], [0.208, 0.057, 6.025], [4.086, 8.499, 4.438], [6.39, 3.818, 6.849], [0.942, 7.564, 10.713], [3.964, 3.234, 7.383], [10.345, 10.743, 2.587], [9.852, 0.623, 0.073], [3.625, 5.613, 2.318], [7.994, 0.034, 3.72], [3.247, 8.917, 0.108], [9.566, 6.4, 8.082], [2.333, 10.025, 6.097], [7.505, 6.241, 5.474], [5.906, 1.658, 8.265], [2.297, 5.324, 6.972], [6.112, 8.877, 2.54], [0.837, 9.506, 4.374], [7.363, 0.611, 10.229], [1.3, 1.534, 0.751], [1.326, 9.127, 1.857], [9.653, 0.024, 7.878], [1.053, 10.204, 10.506], [10.738, 2.034, 7.201], [5.548, 6.102, 3.59], [10.569, 8.829, 7.929], [10.41, 5.467, 10.102], [9.759, 4.074, 8.297], [2.196, 3.029, 5.526], [10.541, 4.353, 5.705], [9.12, 8.546, 3.221], [1.545, 3.22, 8.154], [1.876, 0.484, 3.024], [6.58, 10.08, 8.29], [10.234, 6.282, 3.847], [5.424, 10.617, 4.262], [6.034, 8.961, 0.226], [9.083, 9.591, 9.658], [0.591, 1.373, 9.283]], "Si": [[5.767, 8.746, 7.783], [8.871, 10.06, 2.749], [2.51, 4.679, 1.519], [0.123, 6.253, 0.369], [7.05, 5.696, 4.049], [4.663, 9.126, 10.441], [0.425, 0.672, 10.725], [8.574, 10.655, 10.796], [9.321, 7.002, 2.738], [5.44, 3.199, 7.974], [0.163, 5.68, 4.966], [5.623, 9.008, 4.098], [2.514, 3.88, 4.165], [2.398, 1.603, 1.957], [4.534, 3.448, 10.627], [9.828, 3.472, 6.809], [10.092, 7.525, 7.044], [0.842, 10.221, 2.93], [7.125, 3.162, 5.562], [2.521, 3.741, 6.961], [1.615, 8.884, 0.286], [6.229, 0.371, 9.124], [6.527, 0.714, 3.923], [3.45, 8.842, 5.903]]}}, "structure_relaxed_by_dft": {"cubic_cell_side_angstrom": 10.985, "positions_angstrom": {"B": [[1.876, 6.582, 6.613], [4.381, 5.404, 3.438], [5.204, 1.841, 1.619], [9.727, 9.749, 8.47], [4.066, 0.977, 10.787], [7.488, 7.578, 5.965], [1.131, 10.16, 5.519], [6.711, 9.25, 1.38], [0.675, 2.241, 8.289], [10.449, 0.584, 6.985], [9.891, 5.362, 8.861]], "N": [[1.02, 5.237, 1.264], [0.487, 6.825, 6.207], [3.96, 1.047, 1.241], [7.995, 9.942, 1.256], [2.485, 3.162, 2.591]], "O": [[7.904, 6.201, 2.776], [5.5, 2.934, 0.833], [3.345, 4.36, 0.132], [9.906, 6.975, 1.252], [4.688, 9.366, 6.759], [3.867, 2.037, 9.991], [6.45, 1.746, 5.153], [8.556, 2.739, 6.153], [4.747, 10.869, 10.038], [4.846, 8.305, 9.058], [4.012, 4.467, 4.392], [2.839, 7.527, 6.586], [6.779, 8.442, 5.007], [5.412, 4.016, 9.371], [1.515, 5.142, 4.262], [7.165, 4.061, 4.228], [6.075, 1.502, 2.575], [8.873, 8.045, 6.151], [6.744, 7.612, 7.255], [0.214, 0.051, 6.045], [4.078, 8.474, 4.422], [6.371, 3.837, 6.827], [0.948, 7.531, 10.695], [3.948, 3.201, 7.368], [10.34, 10.731, 2.585], [9.844, 0.641, 0.051], [3.601, 5.604, 2.342], [7.985, 0.042, 3.731], [3.242, 8.907, 0.1], [9.563, 6.408, 8.073], [2.352, 10.033, 6.071], [7.522, 6.22, 5.469], [5.914, 1.676, 8.25], [2.321, 5.32, 6.948], [6.123, 8.846, 2.53], [0.827, 9.486, 4.378], [7.34, 0.611, 10.217], [1.32, 1.519, 0.741], [1.324, 9.091, 1.858], [9.601, 0.029, 7.862], [1.043, 10.173, 10.489], [10.71, 2.035, 7.191], [5.531, 6.098, 3.62], [10.569, 8.835, 7.918], [10.351, 5.462, 10.109], [9.718, 4.075, 8.291], [2.179, 3.002, 5.522], [10.516, 4.346, 5.702], [9.102, 8.541, 3.237], [1.523, 3.238, 8.135], [1.886, 0.466, 3.023], [6.578, 10.076, 8.258], [10.215, 6.276, 3.848], [5.415, 10.586, 4.257], [6.024, 8.986, 0.22], [9.059, 9.574, 9.65], [0.632, 1.339, 9.24]], "Si": [[5.771, 8.734, 7.766], [8.863, 10.057, 2.755], [2.491, 4.674, 1.52], [0.113, 6.234, 0.378], [7.041, 5.685, 4.045], [4.656, 9.119, 10.412], [0.437, 0.671, 10.696], [8.563, 10.655, 10.783], [9.306, 7.003, 2.74], [5.427, 3.209, 7.955], [0.164, 5.668, 4.96], [5.619, 8.977, 4.079], [2.505, 3.852, 4.161], [2.414, 1.583, 1.954], [4.527, 3.455, 10.605], [9.8, 3.468, 6.807], [10.099, 7.527, 7.033], [0.849, 10.192, 2.93], [7.103, 3.156, 5.551], [2.517, 3.735, 6.946], [1.611, 8.858, 0.283], [6.218, 0.379, 9.1], [6.509, 0.712, 3.925], [3.455, 8.837, 5.887]]}}, "run_times": ["melt and quench on the learned potential PET-MAD-S 1.6 (with VASP's single points, to correct its pressure), 6 runs (97 to 102 atoms): 6,270 to 7,339 s each on 4 vCPUs (AMD EPYC).", "r²SCAN+rVV10 relaxation in VASP, 6 runs (97 to 102 atoms): 281 to 526 s each on 16 vCPUs (AMD EPYC, Intel Xeon).", "r²SCAN response to a field in VASP, 4 runs (97 atoms): 959 to 1,463 s each on 16 vCPUs (AMD EPYC).", "r²SCAN response to a field in VASP (again, by damped steps, as the Born charges had missed their sum rule), 4 runs (97 atoms): 1,125 to 2,154 s each on 16 vCPUs (AMD EPYC, Intel Xeon).", "r²SCAN+rVV10 force constants in VASP, 4 runs (97 atoms): 374 to 631 s each on 16 vCPUs (AMD EPYC, Intel Xeon).", "r²SCAN+rVV10 elastic constants in VASP, 6 runs (97 to 102 atoms): 507 to 1,353 s each on 16 vCPUs (AMD EPYC, Intel Xeon).", "HSE06 levels in VASP, 4 runs (97 atoms): 107 to 166 s each on 16 vCPUs (AMD EPYC, Intel Xeon).", "r²SCAN optical spectrum in VASP, 4 runs (97 atoms): 411 to 526 s each on 16 vCPUs (AMD EPYC, Intel Xeon)."]}